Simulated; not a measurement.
{"formula": "Sc4O4S3", "space_group": "Amm2", "property": "dielectric response", "method": {"name": "r²SCAN perturbation theory, at 0 K", "program": "dft"}, "notes": ["The indices and the reflectance, at normal incidence, hold well below the gap and above the vibrations, and the polarisability is by Clausius and Mossotti's relation. A single permittivity is a mean over directions, and the single index and the reflectance follow from the mean electronic permittivity. The principal indices are listed lowest first, and the birefringence is their spread.", "Tensors have x along a and y in the plane of a and b, and a Born tensor is that of the atom at its site's listed position, with a row for each direction of the field. An element's sites are numbered in the structure's order.", "The listed frequencies are harmonic, at Γ and transverse, with each degenerate set given once. Stability away from Γ wasn't calculated.", "The static permittivity is for a cell that keeps its shape, so it leaves out any part from a piezoelectric strain.", "The remaining notes are on the crystal's structure and ground state.", "The gap in r²SCAN is typically 20 to 30% too narrow, by our tests."], "caution": "Some of these results are doubtful; see the notes after them.", "structure": {"cell": {"a": 7.825, "b": 3.513, "c": 11.323}, "sites": [["Sc", "2a", 0, 0, 0], ["Sc", "2b", 0.5, 0, 0.0134], ["Sc", "4c", 0.2381, 0, 0.677], ["O", "2a", 0, 0, 0.5928], ["O", "2b", 0.5, 0, 0.6139], ["O", "4c", 0.2459, 0, 0.0767], ["S", "2a", 0, 0, 0.3191], ["S", "4c", 0.3642, 0, 0.3436]], "relaxed_in": "r²SCAN", "starting_structure": "a calculated one from the Alexandria database"}, "values": {"static_permittivity": 28.3, "electronic_permittivity": 6.92, "ionic_permittivity": 21.4, "refractive_index": 2.63, "principal_refractive_indices": [2.312, 2.497, 3.028], "birefringence": 0.716, "reflectance_below_the_gap": 0.202, "electronic_polarisability_Å3_per_formula_unit": 24.7, "static_permittivity_tensor": [[30.5, 0, 0], [0, 39.4, 0], [0, 0, 15.1]], "electronic_permittivity_tensor": [[9.17, 0, 0], [0, 6.24, 0], [0, 0, 5.34]], "born_charges_e": [{"site": "Sc1", "mean": 4.03, "tensor": [[3.71, 0, 0], [0, 4.56, 0], [0, 0, 3.81]]}, {"site": "Sc2", "mean": 4.0, "tensor": [[3.39, 0, 0], [0, 4.64, 0], [0, 0, 3.97]]}, {"site": "Sc3", "mean": 4.06, "tensor": [[4.09, 0, 0.06], [0, 4.5, 0], [-0.17, 0, 3.58]]}, {"site": "O1", "mean": -2.82, "tensor": [[-2.78, 0, 0], [0, -3.09, 0], [0, 0, -2.59]]}, {"site": "O2", "mean": -2.67, "tensor": [[-2.71, 0, 0], [0, -2.92, 0], [0, 0, -2.38]]}, {"site": "O3", "mean": -2.75, "tensor": [[-2.95, 0, 0.13], [0, -2.88, 0], [0.25, 0, -2.42]]}, {"site": "S1", "mean": -3.02, "tensor": [[-4.19, 0, 0], [0, -2.77, 0], [0, 0, -2.12]]}, {"site": "S2", "mean": -1.06, "tensor": [[0.15, 0, -0.26], [0, -1.82, 0], [-0.44, 0, -1.51]]}], "infrared_active_frequencies_cm-1": [66, 90, 138, 148, 156, 194, 211, 218, 229, 244, 263, 263, 312, 324, 366, 380, 381, 396, 407, 415, 435, 477, 502, 549, 560, 580, 600], "permittivity_that_each_adds": [5.05, 4.02, 0.32, 3.73, 0.01, 0.0, 0.43, 1.35, 0.0, 0.02, 0.3, 0.75, 0.01, 0.14, 0.02, 2.02, 0.0, 2.18, 0.14, 0.12, 0.01, 0.06, 0.69, 0.02, 0.04, 0.0, 0.0], "other_optical_frequencies_cm-1": [165, 221, 460], "highest_polar_longitudinal_frequency_cm-1": 624}, "ground_state": {"method": "r²SCAN", "program": "dft", "energy_above_hull_meV_per_atom": 52, "magnetic_order": "none"}, "notes_on_the_results": {"notes": ["The k-mesh may be coarse for the vibrations. It wasn't refined further, since a small error in their forces would change the static permittivity by under 4%.", "Of the 21.4 that the ions add to the mean permittivity, 5.05 comes from the vibration at 66 cm⁻¹ (kinetic energy 90% S), 4.02 from that at 90 cm⁻¹ (67% S and 27% Sc) and 3.73 from that at 148 cm⁻¹ (73% S and 24% Sc). The polar vibrations' mean frequency, weighted by what each adds and taken over inverse squares, is 105 cm⁻¹.", "The lowest optical vibration's kinetic energy is 90% S, and the highest one's 90% O."], "on_the_method": {"known_error": "In our tests against measurements, in r²SCAN, electronic permittivities over 5, in transition metals' compounds, were typically 16% too high (12 crystals), and static ones from 20 to 40 were 16% off (20, mostly measured at room temperature)."}}, "run_times": {"this_property": ["r²SCAN DFPT Γ-point phonons, permittivity and Born charges with their ground state (11 atoms, 96 k-points, 324-point k-mesh for the density and further k-points of its own for the field's response): 84 s on 16 vCPUs (Intel Xeon)."]}}